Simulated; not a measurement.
{"formula": "Ba3Au2Al3", "space_group": "Cmcm", "property": "relaxed structure and formation energy", "method": {"name": "r²SCAN", "program": "our DFT code", "known_error": "On alloys and other crystals with few anions or none in our tests, it missed measured formation enthalpies by 0.05 eV per atom and volumes by 1.5% on average. Its competing phases and elements may have used any of our builds. Put on one zero, their energies agreed within 0.13 meV per atom in nine of ten, but about one magnetic run in fifty ended in another state."}, "notes": ["The values with spin–orbit coupling rest on a further run, with no atom moved. All the others leave it out. In our tests on six compounds, our DFT code and VASP differed by 0.01 eV per atom on average in the coupling's effect on the formation energy.", "The hull is built from a list of measured and predicted phases of these elements, in the same method. Most of those were relaxed by a learned potential and then loosely by DFT, which in a few left the potential's cell as it was.", "In our tests the cohesive energies of 22 transition metals missed by 0.4 eV per atom on average, and a compound carries its elements' errors in proportion.", "The states at the Fermi level are averaged over about 0.1 eV.", "A label such as Ba1 counts that element's sites, in the structure's order.", "The formation energy is relative to bcc Ba, fcc Au and fcc Al.", "Our list of phases has no other structure of this formula, so none was compared."], "values": {"formation_energy_eV_per_atom": -0.501, "energy_above_hull_meV_per_atom": 93, "cohesive_energy_eV_per_atom": 3.47, "band_gap_eV": 0.0, "states_at_fermi_level_per_eV_per_atom": 0.61, "unenhanced_sommerfeld_coefficient_mJ_per_K2_per_mol_of_atoms": 1.45, "density_g_per_cm3": 6.2, "volume_Å3_per_atom": 29.67, "magnetic_order": "none", "formation_energy_with_spin_orbit_eV_per_atom": -0.52, "band_gap_with_spin_orbit_eV": 0.0, "states_at_fermi_level_with_spin_orbit_per_eV_per_atom": 0.61, "dimensions_of_bonding": 3, "is_polar": false, "nearest_neighbours_Å": {"Au–Al": 2.6, "Ba–Al": 3.35, "Ba–Au": 3.47}, "neighbours": {"Ba1": "5 Al (2 at 3.35, 2 at 3.68 and 1 at 3.73 Å), 4 Au at 3.47 Å and 4 Ba at 4.09 Å", "Ba2": "3 Au (2 at 3.47 and 1 at 3.57 Å), 7 Al at 3.50 to 3.86 Å and 3 Ba (1 at 3.69 and 2 at 4.09 Å)", "Au": "4 Al (1 at 2.60, 1 at 2.65 and 2 at 2.69 Å) and 5 Ba (4 at 3.47 and 1 at 3.57 Å)", "Al1": "2 Au at 2.65 Å (124° apart) and 7 Ba (2 at 3.35, 4 at 3.61 and 1 at 3.73 Å)", "Al2": "3 Au (1 at 2.60 and 2 at 2.69 Å), 2 Al at 2.93 Å and 6 Ba at 3.50 to 3.86 Å"}, "lowest_mixture_of_other_formulas": [{"formula": "BaAuAl", "space_group": "P2_13", "share_of_atoms": 0.723, "formation_energy_eV_per_atom": -0.702, "structure_is_from": "OQMD"}, {"formula": "Ba4Al5", "space_group": "P6_3/mmc", "share_of_atoms": 0.241, "formation_energy_eV_per_atom": -0.292, "structure_is_from": "the Materials Project"}, {"formula": "Ba3Au", "space_group": "P6_322", "share_of_atoms": 0.036, "formation_energy_eV_per_atom": -0.436, "structure_is_from": "our own calculations"}], "energy_above_that_mixture_meV_per_atom": 93}, "structure": {"cell": {"a": 4.525, "b": 12.395, "c": 16.929}, "sites": [["Ba", "4c", 0, 0.1483, 0.25], ["Ba", "8f", 0, 0.4584, 0.1047], ["Au", "8f", 0, 0.2538, 0.6119], ["Al", "4c", 0, 0.8472, 0.25], ["Al", "8f", 0, 0.1923, 0.035]], "relaxed_in": "r²SCAN", "before_relaxation": {"source": "a calculated one from the Alexandria database", "space_group": "Cmcm", "cell": {"a": 4.539, "b": 12.399, "c": 17.147}, "sites": [["Ba", "4c", 0, 0.1519, 0.25], ["Ba", "8f", 0, 0.4592, 0.1055], ["Au", "8f", 0, 0.252, 0.612], ["Al", "4c", 0, 0.8523, 0.25], ["Al", "8f", 0, 0.1908, 0.0349]]}}, "notes_on_the_results": {"notes": ["DFT reaches this structure both by itself and after a learned potential has taken the relaxation's first steps. No distortion of lower symmetry was looked for, except any that an order of spins or orbitals brings, so the crystal may be unstable against one.", "No moments survive from a start with parallel spins."]}, "run_times": {"relaxation_and_ground_state": ["The learned potential PET-MAD, first guess at the structure, which DFT may not use (16 atoms): 10 s on 4 vCPUs (AMD EPYC).", "Our DFT code, r²SCAN single point, 3 runs (16 atoms): from 24 s (96 k-points, light settings) to 41 s (24 k-points, spin-polarised) on 4 vCPUs (Intel Xeon), summing to 1.8 min.", "Our DFT code, r²SCAN single point, 2 runs (16 atoms): 11 s (96 k-points, spin-polarised, light settings) and 20 s (192 k-points) on 16 vCPUs.", "Our DFT code, r²SCAN relaxation, 2 runs (16 atoms): 14 s (40 k-points, 4 steps) and 37 s (96 k-points, 7 steps) on 16 vCPUs (Intel Xeon).", "Our DFT code, r²SCAN single point with band energies (16 atoms, 120 k-points, bands at 112 k-points): 38 s on 16 vCPUs (Intel Xeon).", "Our DFT code, r²SCAN single point with density of states (16 atoms, 54 k-points, 432-point k-mesh for the density of states): 25 s on 16 vCPUs (Intel Xeon).", "Our DFT code, r²SCAN+SOC single point with density of states (16 atoms, 54 k-points, 432-point k-mesh for the density of states): 2.4 min on 16 vCPUs (Intel Xeon).", "Together these used 84 vCPU-minutes."]}}